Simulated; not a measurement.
{"property": "adsorption energy", "adsorbate": "MoCl5", "adsorbate_name": "molybdenum pentachloride", "adsorbate_formula": "Cl5Mo", "surface": "bare Co(0001)", "series": ["Adsorption of compounds of Mo on bare Co(0001), changing the ligands", "Adsorption of the compounds MCl5 on bare Co(0001), changing the central atom M", "Adsorption of MoCl5 on the close-packed faces of bare metals, changing the metal", "Adsorption of MoCl5 on the metals, nitrides and oxides that meet in selective deposition, changing the surface"], "definition": "The energy of the slab with one adsorbate, less those of the relaxed clean slab and the free adsorbate, so that a negative one means binding. It has no zero-point, thermal or spin–orbit term.", "method": "Plane-wave PAW DFT, with a dipole correction and Gaussian smearing of 0.2 eV, extrapolated to none. r²SCAN+rVV10 relaxed the slabs at a cutoff of 570 eV with a shifted 2×2 mesh, and their energies are single points with a shifted 3×3 mesh. rev-vdW-DF2 and vdW-DF2 each relaxed the lowest structure and its references again, with no search of its own (so a looser form may be lower in it) and with the slab scaled to its own lattice, at 510 eV (570 for vdW-DF2). The free adsorbate is in a box, at Γ with 0.01 eV of smearing. The DFT code's cutoffs are the middle of a smooth edge, and its single points have its search for lower electronic states. Its runs with the adsorbate are spin-polarised, with a free moment.", "slab": "The slab was cut from the bulk crystal, with 4 atomic layers. The lowest 2 are held at the bulk's places. Its cell has 64 Co, and one adsorbate on one side, which is 1.19 per nm².", "search": "The learned potential PET-MAD with D3, the learned potential PET-OMat with D3 and another learned potential proposed poses from 288 starts and 96 further moves. DFT took a few steps in 13 trials, and went on to relax 7. The search was for the whole molecule, and didn't look for its reactions, whose products may lie much lower. Starts were put in contact, so a barrier may lie between the gas and a structure here.", "known_errors": "Against 16 measured energies of NH₃ and small organic molecules on Cu, Ag, Au and Pt, r²SCAN+rVV10 failed our check. It missed them by 0.22 eV on average (31% of their mean), always binding too strongly, and changes between like cases by 0.22 eV (42%). The other methods' errors in the energies were 11% in rev-vdW-DF2, 34% in vdW-DF2 and 55% in RPBE (4 cases). None of those adsorbates had Cl or Mo. Against the RPA on its own structures, on Cu, Ru, Mo and TiN, r²SCAN+rVV10 bound molecules more strongly by 0.42 eV on average (44%, in 38 cases), and atoms and radicals by 0.45 eV (12%, in 17). rev-vdW-DF2 did so by 21% and 13%. In 70 random cases, two searches that were at least as thorough as this one differed by over 0.05 eV in five (by up to 1.2 eV, or about 50%), and in a sixth only one of them found a minimum with the molecule whole. So a lower structure is missed in a few per cent or more. In 25 cases, 1.3 to 2 times the area moved the energy by 0.02 eV on average (1%), and 0.19 at most. On ten metallic faces two more held layers moved CO's and O's energies by 0.06 eV on average (2%), and by 0.13 at most.", "adsorption_energy_eV": {"r²SCAN+rVV10": -4.73, "rev-vdW-DF2": -4.36, "vdW-DF2": -2.62}, "agreement": "The 3 functionals agree on the sign. They span 2.11 eV, or 45% of r²SCAN+rVV10's value.", "lower_product_from_another_start": {"about": "So in r²SCAN+rVV10 the whole adsorbate is at best metastable. The barrier to this wasn't calculated and may be high, and other products may lie lower.", "binding": "It is split into Cl4Mo (bonded to the surface's Co) and Cl (bonded to the surface's Co). Within the adsorbate 1 Mo–Cl bond opened.", "energy_from_the_same_zero_eV": {"r²SCAN+rVV10": -5.34, "rev-vdW-DF2": -4.8, "vdW-DF2": -3.18}}, "log10_of_the_desorption_rate_per_s": {"about": "Only an estimate, which takes the binding energy for the barrier. Its prefactor of 1e16 per second is assumed, and could be off by two or three powers of ten. Each 0.1 eV of error in the energy is about another, and r²SCAN+rVV10 mostly binds too strongly, so the true rate is probably higher, and may lie outside the range. A reaction may come first.", "150 °C": {"r²SCAN+rVV10": -40, "range_over_the_functionals": [-40, -15]}, "300 °C": {"r²SCAN+rVV10": -26, "range_over_the_functionals": [-26, -7]}}, "in_r²SCAN+rVV10": {"geometry": {"about": "A bond here is a distance within 0.4 Å of the sum of two covalent radii, or 0.3 Å with H.", "binding": "Its Mo is bonded to 4 Co of the surface; 2 of its Cl are each bonded to 2 Co of the surface; 2 of its Cl are each bonded to 3 Co of the surface.", "bonds_to_the_surface": {"adsorbate Mo (which had bonds to 5 Cl) to surface Co": {"ang": [2.57, 2.58, 2.94, 3.06], "bond_index_ICOBI": [0.34, 0.32, 0.16, 0.13]}, "adsorbate Cl (which had bonds to 1 Mo) to surface Co": {"ang": [2.33, 2.36, 2.4, 2.42, 2.49, 2.49, 2.52, 2.56, 2.57, 2.57], "bond_index_ICOBI": [0.22, 0.21, 0.19, 0.18, 0.14, 0.15, 0.17, 0.12, 0.12, 0.15]}}, "height_of_its_lowest_Cl_over_the_outermost_Co_ang": 2.01, "its_most_changed_bonds_free_and_adsorbed_ang": {"Mo–Cl": [[2.235, 2.572], [2.235, 2.499], [2.307, 2.555], [2.306, 2.518]]}, "largest_move_in_the_slab_but_for_H_ang": {"Co": 0.1}, "shortest_distance_to_its_periodic_images_ang": 4.84}, "parts_of_the_energy_eV": {"straining_the_slab": 0.21, "straining_the_adsorbate": 2.54, "between_its_periodic_images_without_the_slab": -0.02, "joining_the_two_in_those_shapes": -7.46}, "rVV10's_term_within_the_whole_eV": -0.91, "bader_charges_e": {"net_on_the_adsorbate's_atoms": -1.41, "at_its_closest_bonds_before_and_after": {"adsorbate Mo (which had bonds to 5 Cl)": [2.08, 1.37], "adsorbate Cl (which had bonds to 1 Mo)": [-0.39, -0.56], "surface Co": [-0.02, 0.01]}}, "dipole_of_the_free_adsorbate_debye": 0.6, "work_function_clean_and_covered_eV": [5.11, 5.87], "d_band_centre_of_the_clean_site_from_the_fermi_level_eV": {"Co": -1.68}, "moments_muB": {"free_adsorbate": 1.0, "clean_slab": 114.54, "slab_with_the_adsorbate": 117.79, "of_which_on_the_adsorbate_by_hirshfeld": 2.43, "sum_of_the_slab's_atoms'_sizes_clean_and_covered": [114.6, 115.3]}, "vibrations": {"about": "Harmonic and unscaled. The slab is fixed but for atoms bonded to the adsorbate (unless 6.5 or more times as heavy as their partner), so some modes are partly the slab's. The zero-point change is with all of it fixed. The adsorbed list has only modes with over 12% of their kinetic energy on the adsorbate, so it may lack the Co–Mo stretching against the surface, in which mostly the slab's lighter atom moves. Modes against the surface are rough, and those under 100 cm⁻¹ aren't listed.", "free_per_cm": [442, 415, 394, 383, 321, 184, 177, 175, 147, 123], "adsorbed_per_cm": [362, 284, 277, 273, 257, 252, 244, 241, 239, 236, 232, 222, 216, 212, 206, 204, 201, 200, 195, 191, 187, 183, 179, 156, 152, 144, 141, 138, 133, 129, 122, 116, 105], "change_of_zero_point_energy_on_adsorption_eV": -0.01}, "structure": {"about": "In Å, from the slab's nearest atom, with z along the outward normal.", "cell_ang": [[9.853, 0.0, 0.0], [-4.927, 8.533, 0.0], [0.0, 0.0, 27.0]], "adsorbate": ["Mo -0.02 -2.21 2.12", "Cl -1.03 -4.49 2.14", "Cl 2.38 -2.95 2.03", "Cl -2.42 -1.34 1.96", "Cl -0.06 -2.09 4.44", "Cl 1.02 0.14 2.09"], "nearest_atoms_of_the_slab": ["Co 0.00 0.00 0.00", "Co -0.05 -4.26 0.01", "Co 2.45 -4.26 0.02", "Co -2.50 0.06 -0.01", "Co -1.27 -2.06 -0.13", "Co -3.73 -2.13 -0.01", "Co 2.44 0.03 0.01", "Co 1.26 -2.15 -0.12", "Co 3.69 -2.13 -0.03", "Co -2.46 -4.27 0.01", "Co -1.24 -6.40 -0.08", "Co 1.19 2.17 -0.07", "Co -4.97 0.02 -0.10", "Co 4.94 -4.26 -0.10", "Co 1.23 -6.38 -0.10", "Co -1.26 2.15 -0.10"]}}, "as_the_other_functionals_relaxed_it": {"rev-vdW-DF2": {"lattice_longer_by_percent": 0.4, "bond_from_its_Mo_to_Co_ang": 2.43}, "vdW-DF2": {"lattice_longer_by_percent": 3.6, "binding": "Its Mo is bonded to 3 Co of the surface; 2 of its Cl are each bonded to 1 Co of the surface; 2 of its Cl are each bonded to 2 Co of the surface.", "bond_from_its_Mo_to_Co_ang": 2.44}}, "orbital_levels_from_the_vacuum_eV": {"about": "An empty level within 1.2 eV of the vacuum is left out.", "r²SCAN+rVV10": {"free_adsorbate": {"highest_filled": -6.44, "lowest_empty": -5.95}}}, "runs_below": "They are those on the slab with its adsorbate, and any that ran out of memory. The references' had like inputs, and are left out with their warnings. The first steps were stopped after six on purpose, which the DFT code can call a failure.", "run_times": ["relaxations with a learned potential, and not DFT (70 atoms): 24 s on one shared H100.", "search for poses with the learned potential PET-MAD-S 1.6.0 and D3 (70 atoms): 568 s on 16 vCPUs (AMD EPYC).", "search for poses with the learned potential PET-OMat-S 1.0.0 and D3 (70 atoms): 341 s on 16 vCPUs (AMD EPYC).", "r²SCAN+rVV10 first steps from several poses in the DFT code, 4 runs (70 atoms): 572 to 1,305 s each on 8 vCPUs (AMD EPYC).", "r²SCAN+rVV10 relaxation, 6 runs (70 atoms): 226 to 977 s each on 8 vCPUs (AMD EPYC, Intel Xeon).", "run in the DFT code that needed more memory: 5,444 s on 8 vCPUs (AMD EPYC).", "r²SCAN+rVV10 forces at displaced structures, for vibrations, in the DFT code (70 atoms): 8,016 s on 16 vCPUs (AMD EPYC).", "r²SCAN+rVV10 single point, 2 runs (70 atoms): 520 to 1,102 s each on 16 vCPUs (AMD EPYC).", "rev-vdW-DF2 relaxation, 2 runs (70 atoms): 383 to 624 s each on 8 vCPUs (AMD EPYC).", "rev-vdW-DF2 single point, 2 runs (70 atoms): 284 to 293 s each on 16 vCPUs (AMD EPYC).", "vdW-DF2 relaxation, 2 runs (70 atoms): 746 to 935 s each on 8 vCPUs (AMD EPYC).", "vdW-DF2 single point, 2 runs (70 atoms): 407 to 523 s each on 16 vCPUs (AMD EPYC)."]}